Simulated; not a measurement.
{"formula": "V9Cr3B8", "space_group": "P2/m", "property": "Bader charges", "method": {"name": "r²SCAN, with Bader's analysis of the density", "program": "our DFT code", "known_error": "In our tests on over 100 crystals, our DFT code's and VASP's mean charges of an element differed by 0.01 e in the median, and by about 0.3 e at most, in perchlorates, where our DFT code's match a calculation with all the electrons."}, "notes": ["Sites are numbered by element in the order of the structure's list, and are given only where an element's atoms differ by 0.05 e or more.", "A Bader charge is not an oxidation state: in a salt it's usually smaller, and in an alloy it also counts how the atoms share the space.", "Our own script averages the atoms' charges, and gives any maximum of the density on a bond between two like atoms of a non-metal or metalloid to those atoms.", "Electrons between the atoms, as in an electride, count as an atom's unless the density has a maximum there.", "The remaining notes are on the crystal's structure and ground state.", "r²SCAN puts the magnetic metals Cr, Fe and Co too low in energy beside many of their compounds, so one that has been made can seem unstable, most of all where that element is among its competing phases."], "caution": "The crystal's structure or ground state is in some doubt; see the notes after the results.", "structure": {"cell": {"a": 5.636, "b": 2.992, "c": 11.274, "beta": 90}, "sites": [["V", "1a", 0, 0, 0], ["V", "2n", 0.1788, 0.5, 0.3404], ["V", "2n", 0.1806, 0.5, 0.8374], ["V", "2n", 0.3214, 0.5, 0.5889], ["V", "2n", 0.323, 0.5, 0.0907], ["Cr", "1c", 0, 0, 0.5], ["Cr", "2m", 0.4997, 0, 0.2508], ["B", "2m", 0.1124, 0, 0.6925], ["B", "2m", 0.1129, 0, 0.1953], ["B", "2m", 0.3875, 0, 0.4438], ["B", "2m", 0.3884, 0, 0.9435]], "relaxed_in": "r²SCAN", "starting_structure": "a calculated one from the Materials Project"}, "values": {"mean_charges_e": {"V": 1.04, "Cr": 0.27, "B": -1.27}, "charges_of_unlike_sites_e": {"V1": 0.7, "V2": 1.11, "V3": 1.05, "V4": 1.11, "V5": 1.05}, "mean_basin_volumes_Å3": {"V": 8.9, "Cr": 10.7, "B": 9.7}}, "ground_state": {"method": "r²SCAN", "program": "our DFT code", "energy_above_hull_meV_per_atom": 15, "magnetic_order": "ferromagnetic", "kind_of_order_is_decided_in_this_method": false}, "notes_on_the_results": {"notes": ["The remaining notes are on the crystal's structure and ground state.", "The magnetic order is undecided, since the lowest states are too close to rank with confidence. DFT often gives a metal weak moments that the real one lacks, so this one's may not be real."]}, "run_times": {"this_property": ["Our DFT code, r²SCAN single point with Bader charges (20 atoms, 504 k-points, spin-polarised): 2.0 min on 16 vCPUs (AMD EPYC)."]}}